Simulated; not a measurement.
{"step": "SiBr2CH3* → CH3* + SiBr2*", "face": "TaSi₂(10-12)", "about": "Part of a network of reactions for the thermal atomic layer deposition of TaSi2 on itself. The slab was cut from the crystal at rev-vdW-DF2's lattice (a = 4.800, c = 6.586 Å), and is 7.6 Å thick, with its lowest 52% of atoms held and Si outermost. In rev-vdW-DF2 it had the lowest surface energy of 24 endings of 6 low-index faces that aren't polar, each in its smallest cell, at chemical potentials midway between those of the film's equilibria with its two neighbouring solids. In rev-vdW-DF2's tests of this slab with Cl, CO and an adatom, a finer k-mesh than the energies' moved an energy of adsorption by up to 0.009 eV (0.6%), a wider cell (where the site was the same) by 0.01 eV (0.7%), and more held layers by 0.06 eV (3.8%), where the percentages are of those energies' mean size.", "method": "Plane-wave PAW DFT in our DFT code. rev-vdW-DF2 made the structures and vibrations, from starts that learned potentials proposed, and r²SCAN+rVV10, optB88-vdW and RPBE are single points on those structures. optB88-vdW is close kin to rev-vdW-DF2, so their agreement shows little, and RPBE has no dispersion, so it binds large fragments too weakly. A star marks what is adsorbed. Each fragment is alone in its cell on a clean face, where a film that grows is crowded and rough. Energies are electronic, with no zero-point energy unless they say so. The slab is Ta27Si60, with its lowest 45 atoms held, in a cell of 1.53 nm² by 25 Å, with a dipole correction. Its k-mesh is 2×2 shifted for structures and 3×3 shifted for energies, which are extrapolated from a Gaussian smearing of 0.2 eV. Each energy had a search for lower electronic states. rev-vdW-DF2's also tested for a magnet, and the other methods have spin only where it found one. Wavenumbers are with the slab held still, so by the reduced mass the stretch of a bond to one of its atoms is too low, by up to about half where that atom is much the lighter. Reactants and products are each at their lowest found, and apart, from runs that aren't among those timed here. Atoms count as bonded within 1.22 times the sum of their covalent radii plus 0.1 Å, and hollows of different stacking aren't told apart.", "search": "The learned potential PET-MAD began 18 scans and 40 guesses with the bonds half made, and refined the lowest, which it also tried at 24 other places. Another learned potential climbed from 32 copies of the lowest tops. DFT tried 3 of the lowest paths, and a lower one may exist. Moves between sites and conformers are taken to be faster than the step. One calculator jumped between all these structures, which is the likely cause of any warning on its trajectory's energy.", "known_errors": ["Against 15 barriers of small molecules on Ru, Rh, Ir and NiAl, derived from measurements (three are those of functionals that match molecular beams, one of them RPBE), the mean absolute error was 0.41 eV (46% of the mean size) in rev-vdW-DF2, 0.50 (55%) in r²SCAN+rVV10, 0.35 (39%) in optB88-vdW and 0.16 (18%) in RPBE. On average rev-vdW-DF2 put the 7 from the gas 0.56 eV (77%) too low, the 5 splittings on the surface 0.29 eV (31%) too low and the 3 recombinations 0.28 eV (22%) too high. In rev-vdW-DF2, 29 differences between them of over 0.2 eV (0.87 on average) were 58% off, and 86% had the right sign. So rev-vdW-DF2 missed our pass mark (0.2 eV and 25%, with differences under 50% off and 85% right in sign). RPBE met it. Trends between faces are barely tested. No measured case had a halogen, a precursor or a large ligand, or was on Mo or a silicide.", "A random 162 steps were searched again on PET-MAD alone, about three times as hard and from another seed. In rev-vdW-DF2 its top was over 0.1 eV lower (about 14% of a typical barrier) in 24, and that much higher in 11. Only 10 of the lower ones were converged saddles that lead to the products, and those were at most 0.5 eV lower.", "As a test of the program alone, VASP made r²SCAN+rVV10 single points on the same structures for 1099 steps of smaller fragments without spin. Its barriers differed from our DFT code's by a mean 0.004 eV (0.6% of their mean size), and by at most 0.03."], "outcome": "The top is a saddle that was converged on DFT's forces, with a negative curvature along its mode. DFT relaxations from its two sides gave the structures before and after it. Those could stop at 0.05 eV/Å, so either may be a shelf and no true minimum.", "top_above_the_reactants_eV": {"rev-vdW-DF2": 0.91, "r²SCAN+rVV10": 0.84, "optB88-vdW": 0.94, "RPBE": 0.82, "range": "0.12 eV, 14% of their mean size (0.10 eV without RPBE)"}, "reaction_energy_eV": {"rev-vdW-DF2": 0.14, "r²SCAN+rVV10": 0.06, "optB88-vdW": 0.15, "RPBE": 0.19, "range": "0.13 eV, 96% of their mean size (0.09 eV without RPBE)", "signs": "agree"}, "rates": {"about": "By transition-state theory, at kT/h over the highest in free energy of the top and the two sides, with no tunnelling, diffusion or count of equivalent paths. Where two fragments meet, a constant is per site, and is to be multiplied by both coverages. The adsorbate's atoms vibrate harmonically on a rigid slab, with imaginary modes and those under 50 cm⁻¹ raised to that, which understates the entropy of what is loosely bound.", "°C": [200, 300, 400], "forward": {"rev-vdW-DF2_zero_point_change_to_the_top_eV": -0.03, "rev-vdW-DF2_prefactor_over_the_top_at_300_°C_per_s": "2.4e+12", "log10_rate_constant_per_s": {"rev-vdW-DF2": [3.0, 4.7, 5.8], "r²SCAN+rVV10": [3.8, 5.3, 6.4], "optB88-vdW": [2.7, 4.4, 5.6], "RPBE": [4.0, 5.5, 6.5], "range": [1.3, 1.1, 0.9], "range_without_RPBE": [1.1, 0.9, 0.8]}}, "backward": {"rev-vdW-DF2_zero_point_change_to_the_top_eV": -0.01, "rev-vdW-DF2_prefactor_over_the_top_at_300_°C_per_s": "6.6e+12", "log10_rate_constant_per_s": {"rev-vdW-DF2": [4.8, 6.2, 7.2], "r²SCAN+rVV10": [4.6, 6.1, 7.1], "optB88-vdW": [4.5, 6.0, 7.0], "RPBE": [6.2, 7.3, 8.2], "range": [1.7, 1.3, 1.2], "range_without_RPBE": [0.3, 0.2, 0.2]}}}, "in_rev-vdW-DF2": {"apart": {"SiBr2CH3*": "Si to 1 Ta; Br to 1 Ta", "SiBr2*": "Si to 1 Si and 1 Ta", "CH3*": "C to 1 Si and 1 Ta; H to 1 Ta"}, "along_the_path": {"before": {"eV_against_the_top_on_the_structures_mesh": -0.79, "parting_C1–Si5_Å": 1.89, "bonded": "Si to 1 Ta"}, "top": {"eV_against_the_top_on_the_structures_mesh": 0.0, "parting_C1–Si5_Å": 2.2, "bonded": "C to 1 Si; Si to 1 Si and 1 Ta"}, "after": {"eV_against_the_top_on_the_structures_mesh": -0.84, "parting_C1–Si5_Å": 3.79, "bonded": "C to 1 Si; Si to 1 Si and 1 Ta"}}, "at_the_top": {"bonds_to_the_slab_Å": {"C1–Si(s)": [2.19], "Si5–Si(s)": [2.5], "Si5–Ta(s)": [2.59]}, "own_bonds_Å": {"C1–H2": 1.1, "C1–H3": 1.1, "C1–H4": 1.1, "C1–Si5": 2.2, "Si5–Br6": 2.29, "Si5–Br7": 2.28}, "bader_charge_e": -0.51, "bader_charges_e": {"C1": -0.73, "H2": 0.05, "H3": 0.08, "H4": 0.06, "Si5": 1.3, "Br6": -0.64, "Br7": -0.63}, "work_function_eV": {"clean": 4.94, "with_it": 4.93}, "d_band_centre_of_the_bonded_atoms_when_clean_eV": 0.62, "largest_move_of_a_slab_atom_Å": 0.16, "wavenumbers_cm-1": "187i 17 43 49 73 80 138 151 243 280 357 372 412 612 701 1194 1355 1373 2919 2971 3035", "structure_Å": "C1 0.00 0.00 2.10; H2 -0.72 -0.82 2.18; H3 0.10 0.46 3.10; H4 1.02 -0.38 1.90; Si5 -0.93 1.95 1.70; Br6 0.76 3.12 2.71; Br7 -2.47 1.72 3.36; Si(s) -0.10 0.38 -0.05; Ta(s) -1.65 2.35 -0.75"}}, "run_times": ["a search for a fragment's poses with the learned potential PET-MAD (94 atoms): 656 s on 16 vCPUs (Intel Xeon).", "a search for a step's saddles with the learned potential PET-MAD (94 atoms): 1,721 s on 16 vCPUs (AMD EPYC).", "rev-vdW-DF2 search for a saddle and its ends in our DFT code, with the learned potential PET-MAD choosing the steps, 2 runs (94 atoms): 769 to 1,102 s each on 16 vCPUs (AMD EPYC).", "rev-vdW-DF2 relaxation of a slab in our DFT code (87 atoms): 36 s on 16 vCPUs (AMD EPYC).", "rev-vdW-DF2 single point on a slab in our DFT code, with a search for lower electronic states, 3 runs (87 to 94 atoms): 24 to 931 s each on 16 vCPUs (AMD EPYC, Intel Xeon).", "r²SCAN+rVV10 single point on a slab in our DFT code, with a search for lower electronic states, 2 runs (87 to 94 atoms): 135 to 193 s each on 16 vCPUs (AMD EPYC).", "optB88-vdW single point on a slab in our DFT code, with a search for lower electronic states, 2 runs (87 to 94 atoms): 43 to 115 s each on 16 vCPUs (AMD EPYC).", "RPBE single point on a slab in our DFT code, with a search for lower electronic states, 2 runs (87 to 94 atoms): 48 to 50 s each on 16 vCPUs (AMD EPYC).", "searches for saddles and their ends with a learned potential, and not DFT (94 atoms): 7 s on one shared H100.", "rev-vdW-DF2 force constants of an adsorbate by finite differences in our DFT code, 2 runs (94 atoms): 437 to 771 s each on 16 vCPUs (Intel Xeon)."]}